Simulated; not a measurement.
{"formula": "CsPuF5", "space_group": "C2/c", "property": "effective masses", "method": {"name": "r²SCAN without spin–orbit coupling or phonons, as the bare bands' conductivity masses, averaged over each edge's carriers at 300 K", "program": "The DFT code and BoltzTraP2 26.3.1"}, "notes": ["A carrier's mass is the harmonic mean over directions.", "The distance to the next band is the least at one k-point, among the states within 0.1 eV of the edge.", "A density-of-states mass is that of one band with both spins which would hold as many carriers.", "The moments are held in their order, which a real crystal may have lost at 300 K. Another order, even of nearly the same energy, can halve or double a heavy mass.", "Values are capped at 50 mₑ. A heavier mass is only rough, and the interpolation's noise can make it far too light.", "In reality an actinide's 5f bands are much changed by spin–orbit coupling and by correlation, which are left out, so the figures for any edge that is made of them are only a rough guide.", "Coordinates of k are in the reciprocal axes of the conventional cell.", "The remaining notes are on the crystal's structure and ground state.", "A partly filled 5f shell has several states in r²SCAN, and a calculation can end in one that is up to 0.1 eV per atom above the lowest, with another gap and another ranking of the magnetic orders.", "r²SCAN puts the filled 5f levels of plutonium too high and the empty ones too low, so the real gap may be much wider than r²SCAN's, as it was by 1.5 to 2 eV in our tests of three dioxides.", "With spin–orbit coupling a gap in r²SCAN is usually too narrow, so it needn't be nearer the real one than the gap without.", "r²SCAN can choose the wrong magnetic order, or give one to a crystal that really has none."], "caution": "Some of these results are doubtful; see the notes after them.", "structure": {"cell": {"a": 10.743, "b": 8.261, "c": 9.003, "beta": 110.76}, "sites": [["Cs", "4e", 0, 0.4751, 0.25], ["Pu", "4a", 0, 0, 0], ["F", "4e", 0, 0.0465, 0.25], ["F", "8f", -0.0002, 0.2567, 0.9776], ["F", "8f", 0.2086, -0.0074, 0.5989]], "relaxed_in": "r²SCAN", "starting_structure": "a calculated one from the Alexandria database"}, "values": {"electron_mass_mₑ": 19, "electron_masses_by_direction_mₑ": {"along c": 6.2, "normal to the bc plane": "over 50", "along b": "over 50"}, "electron_density_of_states_mass_mₑ": 14, "effective_density_of_conduction_states_at_300_K_per_cm3": 1.3e+21, "conduction_bottom_at": "Γ", "distance_to_the_next_conduction_band_of_its_spin_eV": 0.0, "distance_to_the_conduction_bottom_of_the_other_spin_eV": 1.02, "hole_mass_mₑ": 45, "hole_masses_by_direction_mₑ": {"along c": 17, "normal to the bc plane": "over 50", "along b": "over 50"}, "hole_density_of_states_mass_mₑ": 14, "effective_density_of_valence_states_at_300_K_per_cm3": 1.4e+21, "valence_top_at": "Γ", "distance_to_the_next_valence_band_of_its_spin_eV": 0.0, "distance_to_the_valence_top_of_the_other_spin_eV": 2.55}, "ground_state": {"method": "r²SCAN", "program": "dft", "energy_above_hull_meV_per_atom": 75, "magnetic_order": "ferromagnetic", "kind_of_order_is_decided_in_this_method": false}, "notes_on_the_results": {"notes": ["Electrons, whose edge lies at Γ: 6.24 mₑ along c, over 1500 normal to the bc plane and over 1500 along b, with a harmonic mean of 18.6. Their density-of-states mass, that of one band with both spins which would hold as many carriers as all their valleys do, is 13.8 mₑ. At the edge's own wavevector, the next band of its spin lies 0.17 eV higher. Among the states within 0.1 eV of the edge, that vertical distance falls to zero. The other spin's edge lies about 1.02 eV higher.", "Holes, whose edge lies at Γ: 16.6 mₑ along c, 190 normal to the bc plane and 850 along b, with a harmonic mean of 45.1. Their density-of-states mass, that of one band with both spins which would hold as many carriers as all their valleys do, is 14.3 mₑ. At the edge's own wavevector, the next band of its spin lies 0.07 eV lower. Among the states within 0.1 eV of the edge, that vertical distance falls to zero. The other spin's edge lies about 2.55 eV lower.", "HSE06 puts the conduction bottom at zone-boundary point k = (0.5, 0.5, 0), so the electrons' masses may differ from these.", "HSE06 puts the valence top at zone-boundary point k = (0.5, 0.5, 0), so the holes' masses may differ from these.", "The gap of these bands, 1.29 eV, is well under HSE06's, 3.75, so their edges may be other states than the real ones, or have other shapes.", "The remaining notes are on the crystal's structure and ground state.", "The ground state's moments on plutonium are the spins alone, without the orbital moments that spin–orbit coupling brings. The real moments on plutonium, and their order, may be quite different, or they may vanish.", "The magnetic order is undecided, since the lowest states are too close to rank with confidence."], "on_the_method": {"known_error": "We have no test on magnets or on bands as narrow as its electrons' and holes', whose masses depend strongly on the functional, and whose real carriers often hop as small polarons."}}, "run_times": {"this_property": ["r²SCAN single point with band energies, 6 runs (14 atoms, 128 k-points, spin-polarised): from 78 s (bands at 105 k-points) to 3.3 min (bands at 320 k-points) on 16 vCPUs (Intel Xeon), summing to 13 min.", "BoltzTraP2, band interpolation and Boltzmann transport (14 atoms, 8 bands, 290 irreducible k-points): 5 s on 4 vCPUs (AMD EPYC).", "Together these used 3.6 vCPU-hours."]}}